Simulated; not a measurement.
{"formula": "CsAgSnBr6", "space_group": "P312", "property": "spin–orbit splittings at the band edges", "method": {"name": "r²SCAN with spin–orbit coupling", "program": "dft", "known_error": "In our tests on 11 semiconductors with no atom heavier than tellurium, r²SCAN's split-off energies were typically 5% under the measured ones (in Carrier and Wei, arXiv:cond-mat/0403409), while its gaps are usually too narrow, and its spin splittings have had only one test against measurement (Sakano et al., arXiv:1205.3005)."}, "notes": ["The bands, and so the gap, were made self-consistent with spin–orbit coupling, with no atom moved.", "Coordinates of k are in the reciprocal axes of the conventional cell.", "The remaining notes are on the crystal's structure and ground state.", "r²SCAN+rVV10 puts Cu's and Ag's filled d levels too high, so such a compound's gap is typically 1 to 2 eV too narrow, and can close."], "structure": {"cell": {"a": 7.066, "c": 8.021}, "sites": [["Cs", "1a", 0, 0, 0], ["Ag", "1d", "1/3", "2/3", 0.5], ["Sn", "1f", "2/3", "1/3", 0.5], ["Br", "6l", 0.3722, 0.0236, 0.6905]], "relaxed_in": "r²SCAN+rVV10", "starting_structure": "a calculated one from the Alexandria database"}, "values": {"r²SCAN_gap_without_the_coupling_eV": 1.53, "r²SCAN_gap_with_the_coupling_eV": 1.49, "valence_top_at": "near k = (0.33, 0.33, 0.25)", "conduction_bottom_at": "Γ", "valence_spin_splitting_meV": 66, "conduction_spin_splitting_meV": 0, "conduction_spin_splitting_coefficient_α_eV_Å": "under 0.05"}, "ground_state": {"method": "r²SCAN+rVV10", "program": "dft", "energy_above_hull_meV_per_atom": 84, "magnetic_order": "none"}, "notes_on_the_results": {"notes": ["Without the coupling, neither edge is a threefold level that lies clear of the other bands, so no split-off energy is given.", "Spins at the valence edge: the band's two branches lie 66 meV apart, with their spins along [0 0 1]. The edge is a valley away from the k-points at which time reversal makes them meet, so it has no linear coefficient. Of such points the band comes nearest to the edge at Γ, 24 meV lower, near which its branches part by 2αk, with α of 0.12 eV Å along [0 0 1] and next to nothing across it.", "Spins at the conduction edge: the band's two branches lie within 1 meV of each other. Near Γ they have no splitting that is linear in k, or one with a coefficient under 0.05 eV Å. The fit gives about 0.025, which is too small to be resolved here."]}, "run_times": {"this_property": ["r²SCAN single point, 2 runs (9 atoms): 12 s (48 k-points) and 25 s (150 k-points) on 4 vCPUs (Intel Xeon).", "r²SCAN single point with band energies, 2 runs (9 atoms, 48 k-points): 14 s (bands at 39 k-points) and 21 s (bands at 15 k-points) on 4 vCPUs (Intel Xeon).", "r²SCAN+SOC single point with band energies (9 atoms, 48 k-points, with a search for the band edges over many further k-points): 31 s on 16 vCPUs (Intel Xeon).", "Together these used 13 vCPU-minutes."]}}